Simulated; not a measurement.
{"formula": "SrAu2SiSe4", "space_group": "I222", "property": "surface energy and band edges", "of": {"face": "(0 0 1)", "termination": "2 Se, with SrAu2Si at 1.38 Å beneath it as cut"}, "method": {"name": "r²SCAN+rVV10 on a slab, with HSE06 for the band edges that are marked so", "program": "dft", "known_error": "In our tests on ten faces, ionisation energies were on average 0.4 eV off in HSE06 and 0.8 in r²SCAN, and up to 1.1 and 1.7 too low (MgO), and seven faces' affinities 0.3 and 0.4 eV off on average, and up to 0.9 and 1.2; the surface energy is untested."}, "notes": ["The cut breaks 7.9 Sr–Se (3.62 Å) bonds per nm², besides 7.9 Au–Se (3.18 Å) contacts, for the two new faces together.", "The slab is bare and stoichiometric. A learned potential (PET-OMat) chose its cut and starting positions, from which r²SCAN+rVV10 relaxed it, with its middle held. A reconstruction may have been missed.", "The values leave out spin–orbit coupling."], "caution": "The crystal's structure or ground state is in some doubt; see the notes after the results.", "structure": {"cell": {"a": 6.576, "b": 7.699, "c": 8.185}, "sites": [["Sr", "2a", 0, 0, 0], ["Au", "4h", 0.5, 0.3099, 0], ["Si", "2d", 0, 0.5, 0], ["Se", "8k", 0.1938, 0.3285, 0.1693]], "relaxed_in": "r²SCAN+rVV10", "starting_structure": "a calculated one, made by putting other elements into a structure from the Materials Project or the Crystallography Open Database and relaxing it with the learned potential PET-OMat", "slab": {"atoms": 40, "thickness_A": 20.5, "surface_cell": {"a": 6.58, "b": 7.7, "gamma": 90.0}}}, "values": {"surface_energy_J_per_m2": 0.21, "ionisation_energy_eV": 5.43, "electron_affinity_eV": 4.51, "ionisation_energy_hse06_eV": 5.61, "electron_affinity_hse06_eV": 4.27, "gap_at_face_eV": 0.92, "tensile_surface_stress_averaged_over_directions_N_per_m": 0.6, "outer_atoms_move_out_from_slab_middle_A": {"Se": -0.01}}, "ground_state": {"method": "r²SCAN+rVV10", "program": "dft", "energy_above_hull_meV_per_atom": 49, "magnetic_order": "none"}, "notes_on_the_results": {"notes": ["The remaining notes are on the crystal's structure and ground state.", "At its size, the gap in r²SCAN+rVV10 is typically 20 to 40% too narrow, by our tests, and can be under half the real one."]}, "run_times": {"this_property": ["The learned potential PET-OMat, first guess at the structure, which DFT may not use (8 atoms): 8 s on 4 vCPUs (AMD EPYC).", "The learned potential PET-OMat, screening and relaxations of candidate slabs (at most 128 atoms, 12 faces): 4.6 min on 16 vCPUs (AMD EPYC).", "r²SCAN+rVV10 relaxation in a fixed cell, 2 runs (12 k-points, cell with vacuum): 20 s (24 atoms, 6 steps) and 46 s (40 atoms, 5 steps) on 16 vCPUs.", "r²SCAN+rVV10 single point, 3 runs: from 28 s (8 atoms, 180 k-points) to 33 s (24 atoms, 9 k-points, cell with vacuum) on 4 vCPUs, summing to 94 s.", "r²SCAN+rVV10 single point (40 atoms, 20 k-points, cell with vacuum): 27 s on 16 vCPUs (Intel Xeon).", "r²SCAN+rVV10 single point with band energies (40 atoms, 20 k-points, bands at 16 k-points, cell with vacuum): 78 s on 16 vCPUs (Intel Xeon).", "r²SCAN+rVV10 single point with band energies, 2 runs (8 atoms, bands at 1 k-point): 19 s (4×4×4 k-mesh) and 23 s (108 k-points) on 4 vCPUs (Intel Xeon).", "HSE06 single point (8 atoms, 4×4×4 k-mesh): 18 s on 16 vCPUs (AMD EPYC).", "HSE06 single point (24 atoms, 9 k-points, cell with vacuum): 1.9 min on 16 vCPUs (Intel Xeon).", "Together these used 2.7 vCPU-hours."]}}